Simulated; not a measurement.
{"formula": "La2In3SnTe6", "space_group": "C2/m", "property": "Bader charges", "method": {"name": "r²SCAN+rVV10, with Bader's analysis of the density", "program": "our DFT code", "known_error": "In our tests on over 100 crystals, our DFT code's and VASP's mean charges of an element differed by 0.01 e in the median, and by about 0.3 e at most, in perchlorates, where our DFT code's match a calculation with all the electrons."}, "notes": ["Sites are numbered by element in the order of the structure's list, and are given only where an element's atoms differ by 0.05 e or more.", "A Bader charge is not an oxidation state: in a salt it's usually smaller, and in an alloy it also counts how the atoms share the space.", "Our own script averages the atoms' charges, and gives any maximum of the density on a bond between two like atoms of a non-metal or metalloid to those atoms.", "Electrons between the atoms, as in an electride, count as an atom's unless the density has a maximum there.", "The values leave out spin–orbit coupling."], "values": {"mean_charges_e": {"La": 1.68, "In": 0.59, "Sn": 0.67, "Te": -0.96}, "charges_of_unlike_sites_e": {"Te1": -0.97, "Te2": -1.09, "Te3": -0.82}, "mean_basin_volumes_Å3": {"La": 23.8, "In": 27.4, "Sn": 27.1, "Te": 42.4}}, "structure": {"cell": {"a": 20.308, "b": 4.495, "c": 9.35, "beta": 105.41}, "sites": [["La", "4i", 0.3361, 0, 0.169], ["In", "2a", 0, 0, 0], ["In", "4i", 0.3311, 0, 0.6627], ["Sn", "2c", 0, 0, 0.5], ["Te", "4i", 0.1635, 0, 0.5888], ["Te", "4i", 0.1694, 0, 0.0794], ["Te", "4i", 0.4994, 0, 0.251]], "relaxed_in": "r²SCAN+rVV10", "starting_structure": "a calculated one from the Alexandria database"}, "ground_state": {"method": "r²SCAN+rVV10", "program": "our DFT code", "energy_above_hull_meV_per_atom": 118, "magnetic_order": "none"}, "notes_on_the_results": {"notes": ["The remaining notes are on the crystal's structure and ground state.", "The ground state's Fermi level lies about 0.8 eV below a gap of about 0.3 eV, with 1 hole between them for every 12 atoms."]}, "run_times": {"this_property": ["Our DFT code, r²SCAN+rVV10 single point with Bader charges (12 atoms, 240 k-points): 46 s on 16 vCPUs (Intel Xeon)."]}}